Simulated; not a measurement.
{"material": "P6/mmm ZrB₂(11-20) on Cmcm TiSi₂(010)", "family": "joints between two conductors", "design": {"substrate": "TiSi2 Cmcm", "film": "ZrB2", "fit": 1}, "method": "One abrupt interface between two stoichiometric slabs in vacuum, at 0 K, with the film strained to the substrate. Indices are on the axes of each space group's standard setting. Each crystal was relaxed beforehand in r²SCAN+rVV10 in VASP. The learned potential PET-MAD ranked its faces and endings, and with D3 chose the arrangement, and but for magnetic metals and some other magnets set the film's thinning and inner displacements and each slab's far face, which DFT holds as they are. r²SCAN+rVV10 in our DFT code (PAW, 480 eV, dipole correction) relaxed up to 6 Å on each side of the interface, and the same atoms of each slab alone, for up to three pairs of endings. The values are those of the pair with the highest work of separation less the cost of its two cuts, which is the potential's less what the bare slabs gain in DFT.", "check_against_measurements": {"summary": "The works were compared with published values for 30 pairs. The 6 pairs of solid elements, whose values rest on estimated surface energies, were 0.27 J/m² off (root mean square), but the 24 of a metal on a carbide, nitride or boride, mostly measured as liquid drops and then raised by 28% (the median by which the solid metals' calculated surface energies exceed their liquids' measured surface tensions), were 1.3 J/m² too high on average, and their differences hardly beat predicting none (1.15 against 1.26 J/m²). The work functions of 41 faces, nearly all of elements, were 0.31 eV off, and 0.11 eV too low on average. Works between other compounds, and the distance, are unchecked. About a fifth of the library was added after this comparison: most of its magnets, ordered alloys and semimetals, every crystal of over 24 atoms, and those with Pr, Nd or a noble gas.", "properties": {"work of separation": {"bar": "missed, with an error in a change of 1.18 J/m², against a bar of 0.45 and 1.44 for predicting no change", "least_change_taken_as_resolved": "1.45 J/m²"}, "contact potential": {"bar": "missed, with an error in a change of 0.41 eV, against a bar of 0.30 and 0.82 for predicting no change", "least_change_taken_as_resolved": "0.45 eV"}}}, "warnings": ["Nothing tests how far the two crystals would react in time, or whether this interface could be grown. Other faces, endings or oxygen contents can give very different values."], "substrate": {"formula": "TiSi2", "space_group": "Cmcm", "lattice_lengths_A": [3.522, 13.501, 3.563], "face": "(010)", "cells_in_the_ending": 1, "outer_planes_before_relaxing": "Ti, Si at 0.6 Å, Si at 2.2 Å, Ti at 2.8 Å", "on_the_relaxed_bare_face": "each element's outermost atom lies at a depth of 0.0 Å for Ti and 0.1 Å for Si", "bare_work_function_eV": 3.71}, "film": {"formula": "ZrB2", "space_group": "P6/mmm", "lattice_lengths_A": [3.165, 3.165, 3.547], "face": "(11-20)", "cells_in_the_ending": 1, "outer_planes_before_relaxing": "ZrB₂, ZrB₂ at 1.6 Å", "on_the_relaxed_bare_face": "each element's outermost atom lies at a depth of 0.0 Å for Zr and 0.2 Å for B", "note": "The lattice lengths are the unstrained crystal's, and the bare levels the strained film's.", "bare_work_function_eV": 4.01}, "fit": "2 cells of ZrB₂(11-20) on 3 of TiSi₂(010), with [0001] along [100], in 37.7 Å² and 84 atoms; the film is strained by −0.7% and −2.5% in the plane and +0.3% along its normal", "values": {"work_of_separation_J_per_m2": 3.78, "shortest_distance_across_A": 2.15, "contact_potential_eV": 0.3}, "standard_errors": {}, "definitions": {"work_of_separation_J_per_m2": "The energy to part the interface into two relaxed slabs, with the film still strained.", "shortest_distance_across_A": "The shortest distance between an atom of the substrate and one of the film.", "contact_potential_eV": "The film's work function less the substrate's, on the bare faces that join."}, "search": ["the learned potential PET-MAD, with D3's dispersion, relaxed 30 placings of 3 pairs of endings, and has a work of separation of 4.00 J/m² for this one", "TiSi₂ ends, before relaxing and in one cell of its face, in Ti, Si at 0.6 Å, Si at 2.2 Å, Ti at 2.8 Å", "ZrB₂ ends, before relaxing and in one cell of its face, in ZrB₂, ZrB₂ at 1.6 Å"], "other_endings": ["in the same DFT with TiSi₂ ending in Si, Ti at 0.6 Å, Si₂ at 2.6 Å, which ranks 0.27 J/m² behind: contact potential −0.23 eV and work of separation 3.36 J/m², with a bare work function of 4.24 eV for TiSi₂ and B–Si nearest across (its joined cell's furthest atom, of Si, moved 0.81 Å)", "in the same DFT with TiSi₂ ending in Si₂, Ti at 2.0 Å, Si at 2.6 Å, which ranks 0.41 J/m² behind: contact potential −1.28 eV and work of separation 3.32 J/m², with a bare work function of 5.29 eV for TiSi₂ and B–Si nearest across (its joined cell's furthest atom, of Si, moved 0.35 Å)"], "bonding": "shortest distance across 2.15 Å (B–Ti, the film's atom first); contacts within 1.17 times their covalent radii and 0.7 Å of both atoms' shortest: B–Ti 13.3 per nm² at 2.15–2.79 Å, Zr–Si 8.0 per nm² at 2.68–3.24 Å, Zr–Ti 5.3 per nm² at 2.90 Å", "structure": {"cell_A": [[3.522, 0.0, 0.0], [0.0, 10.69, 0.0], [0.0, 0.0, 38.4]], "symbols": "Si Si Ti Si Si Ti Si Si Ti Si Si Ti Si Si Ti Si Si Ti Si Si Ti Si Si Ti Si Si Ti Si Si Ti Si Si Ti Si Si Ti Zr B B Zr B B Zr B B Zr B B Zr B B Zr B B Zr B B Zr B B Zr B B Zr B B Zr B B Zr B B Zr B B Zr B B Zr B B Zr B B", "substrate_atoms": 36, "positions_from_the_learned_potential_A": [[3.52, 0.89, 6.86], [1.76, 2.68, 6.87], [1.76, 0.89, 8.89], [3.52, 2.67, 9.38], [3.52, 0.89, 10.99], [1.76, 2.67, 11.61], [1.76, 0.89, 13.55], [3.52, 2.67, 13.59], [3.52, 0.88, 15.52], [1.76, 2.65, 16.11], [1.76, 0.94, 17.83], [3.52, 2.65, 18.1], [3.52, 4.46, 6.86], [1.76, 6.24, 6.87], [1.76, 4.46, 8.89], [3.52, 6.24, 9.38], [3.52, 4.45, 10.99], [1.76, 6.24, 11.61], [1.76, 4.45, 13.56], [3.52, 6.24, 13.6], [3.52, 4.47, 15.55], [1.76, 6.23, 16.21], [1.76, 4.42, 17.76], [3.52, 6.16, 18.42], [3.52, 8.02, 6.86], [1.76, 9.81, 6.87], [1.76, 8.02, 8.89], [3.52, 9.8, 9.38], [3.52, 8.02, 10.99], [1.76, 9.8, 11.61], [1.76, 8.02, 13.57], [3.52, 9.8, 13.6], [3.52, 8.02, 15.58], [1.76, 9.83, 16.19], [1.76, 8.03, 17.73], [3.52, 9.9, 18.28], [1.76, 5.6, 31.54], [0.0, 7.42, 31.39], [3.52, 3.77, 31.39], [1.76, 2.93, 29.9], [3.52, 4.72, 29.91], [0.0, 6.48, 29.91], [1.76, 5.6, 28.32], [0.0, 7.38, 28.3], [3.52, 3.82, 28.3], [1.76, 2.93, 26.73], [0.0, 4.71, 26.73], [3.52, 6.49, 26.73], [1.76, 5.6, 25.15], [3.52, 7.38, 25.15], [3.52, 3.81, 25.14], [1.76, 2.92, 23.55], [3.52, 4.71, 23.57], [3.52, 6.49, 23.59], [1.76, 5.6, 21.99], [3.52, 7.38, 22.01], [0.0, 3.82, 21.94], [1.76, 8.24, 20.37], [3.52, 4.76, 20.47], [3.52, 6.48, 20.56], [1.76, 0.25, 31.54], [0.0, 2.08, 31.39], [3.52, 9.12, 31.39], [1.76, 8.27, 29.9], [3.52, 10.06, 29.91], [0.0, 1.13, 29.91], [1.76, 0.25, 28.32], [0.0, 2.04, 28.3], [3.52, 9.16, 28.3], [1.76, 8.27, 26.73], [0.0, 10.06, 26.73], [3.52, 1.14, 26.73], [1.76, 0.26, 25.14], [3.52, 2.04, 25.14], [3.52, 9.17, 25.15], [1.76, 8.27, 23.58], [3.52, 10.06, 23.57], [3.52, 1.14, 23.55], [1.76, 0.26, 21.95], [0.0, 2.03, 21.93], [3.52, 9.17, 21.99], [1.76, 2.96, 20.35], [0.0, 10.03, 20.5], [3.52, 1.1, 20.33]], "relaxed_positions_A": [[3.52, 0.89, 6.86], [1.76, 2.68, 6.87], [1.76, 0.89, 8.89], [3.52, 2.67, 9.38], [3.52, 0.89, 10.99], [1.76, 2.67, 11.61], [1.76, 0.89, 13.56], [3.52, 2.68, 13.58], [3.52, 0.9, 15.53], [1.76, 2.68, 16.13], [1.76, 0.96, 17.83], [3.52, 2.69, 18.13], [3.52, 4.46, 6.86], [1.76, 6.24, 6.87], [1.76, 4.46, 8.89], [3.52, 6.24, 9.38], [3.52, 4.45, 10.99], [1.76, 6.24, 11.61], [1.76, 4.46, 13.57], [3.52, 6.24, 13.59], [3.52, 4.48, 15.55], [1.76, 6.25, 16.21], [1.76, 4.44, 17.76], [3.52, 6.18, 18.45], [3.52, 8.02, 6.86], [1.76, 9.81, 6.87], [1.76, 8.02, 8.89], [3.52, 9.8, 9.38], [3.52, 8.02, 10.99], [1.76, 9.8, 11.61], [1.76, 8.03, 13.59], [3.52, 9.81, 13.59], [3.52, 8.03, 15.59], [1.76, 9.85, 16.2], [1.76, 8.06, 17.76], [3.52, 9.94, 18.36], [1.76, 5.57, 31.61], [0.0, 7.39, 31.46], [3.52, 3.74, 31.46], [1.76, 2.89, 29.96], [3.52, 4.68, 29.98], [0.0, 6.45, 29.98], [1.76, 5.57, 28.39], [0.0, 7.35, 28.37], [3.52, 3.79, 28.37], [1.76, 2.89, 26.79], [0.0, 4.68, 26.79], [3.52, 6.46, 26.79], [1.76, 5.56, 25.21], [3.52, 7.35, 25.21], [3.52, 3.78, 25.2], [1.76, 2.89, 23.61], [3.52, 4.68, 23.61], [3.52, 6.46, 23.63], [1.76, 5.57, 22.0], [3.52, 7.36, 22.06], [-0.0, 3.77, 21.99], [1.76, 8.21, 20.43], [3.52, 4.72, 20.49], [3.52, 6.45, 20.59], [1.76, 0.22, 31.61], [0.0, 2.05, 31.46], [3.52, 9.08, 31.46], [1.76, 8.24, 29.96], [3.52, 10.03, 29.98], [0.0, 1.1, 29.98], [1.76, 0.22, 28.39], [0.0, 2.0, 28.37], [3.52, 9.13, 28.37], [1.76, 8.24, 26.79], [0.0, 10.02, 26.79], [3.52, 1.11, 26.79], [1.76, 0.23, 25.21], [3.52, 2.01, 25.2], [3.52, 9.13, 25.21], [1.76, 8.24, 23.64], [3.52, 10.03, 23.62], [3.52, 1.11, 23.6], [1.76, 0.22, 21.98], [-0.0, 2.01, 21.98], [3.52, 9.13, 22.05], [1.76, 2.91, 20.42], [-0.0, 10.0, 20.55], [3.52, 1.07, 20.41]], "largest_force_eV_per_A": 0.04}, "run_times": ["structure search with the learned potential PET-MAD and D3 (84 atoms): 136 s on 16 vCPUs (AMD EPYC).", "r²SCAN+rVV10 relaxation of a slab in our DFT code, 7 runs (36 to 84 atoms): 60 to 419 s each on 16 vCPUs (Intel Xeon).", "r²SCAN+rVV10 single point of a slab in our DFT code, 7 runs (36 to 84 atoms): 28 to 274 s each on 16 vCPUs (Intel Xeon)."]}